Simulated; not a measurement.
{"formula": "Zn2GeO4", "space_group": "R-3", "property": "band gap", "method": {"name": "HSE06, without phonons or spin–orbit coupling, but for the values that name the coupling", "program": "dft"}, "notes": ["The remaining notes are on the crystal's structure and ground state.", "A real form can lie above another if it is made at high pressure or temperature. DFT can also misrank two forms, as r²SCAN puts rutile above anatase, and hcp Co above bcc."], "caution": "The crystal's structure or ground state is in some doubt; see the notes after the results.", "structure": {"cell": {"a": 14.25, "c": 9.515}, "sites": [["Zn", "18f", 0.0215, 0.2118, 0.0843], ["Zn", "18f", 0.0244, 0.2153, 0.4172], ["Ge", "18f", 0.0197, 0.2143, 0.7499], ["O", "18f", 0.0026, 0.3279, 0.7484], ["O", "18f", 0.0844, 0.2089, 0.9037], ["O", "18f", 0.0878, 0.2107, 0.5976], ["O", "18f", 0.1015, 0.214, 0.2501]], "relaxed_in": "r²SCAN", "starting_structure": "a measured one from the Crystallography Open Database"}, "values": {"band_gap_eV": 4.07, "gap_type": "direct", "valence_top_at": "Γ", "conduction_bottom_at": "Γ", "least_direct_gap_eV": 4.07, "band_gap_with_spin_orbit_eV": 4.07}, "measured": ["Measured: band gap 4.6 eV (willemite).", "Measured: band gap 4.68 eV.", "Measured: band gap 4.9 eV (300 K)."], "ground_state": {"method": "r²SCAN", "program": "dft", "energy_above_hull_meV_per_atom": 8, "band_gap_eV": 2.73, "magnetic_order": "none"}, "notes_on_the_results": {"notes": ["Spin–orbit coupling doesn't change the gap in r²SCAN on this structure, and so is taken not to change HSE06's.", "The remaining notes are on the crystal's structure and ground state.", "The crystal lies 8 meV per atom above another structure of this formula, one from Alexandria in space group P4_122."], "on_the_method": {"known_error": "In our tests on crystals other than halides to which it gave 4 to 6 eV, HSE06 missed 14 measured band gaps by 0.4 eV on average, nearly always too narrow, and 28 edges of absorption by as much, either way."}}, "run_times": {"this_property": ["HSE06 single point (42 atoms, 3×3×3 k-mesh): 2.2 min on 16 vCPUs (AMD EPYC).", "r²SCAN+SOC single point with band energies (42 atoms, 3×3×3 k-mesh, with a search for the band edges): 33 min on 16 vCPUs (AMD EPYC).", "Together these used 9.4 vCPU-hours.", "Of these, the runs added for a study of the band edges with spin–orbit coupling used 8.8 vCPU-hours."]}}